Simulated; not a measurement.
{"material": "P4₁32 Ta₃Al₂C(100) on Fm-3m PaN(100)", "family": "joints between two conductors", "design": {"substrate": "PaN", "film": "Ta3Al2C", "fit": 1}, "method": "One abrupt interface between two stoichiometric slabs in vacuum, at 0 K, with the film strained to the substrate. Indices are on the axes of each space group's standard setting. Each crystal was relaxed beforehand in r²SCAN+rVV10 in VASP. The learned potential PET-MAD ranked its faces and endings, and with D3 chose the arrangement, and but for magnetic metals and some other magnets set the film's thinning and inner displacements and each slab's far face, which DFT holds as they are. r²SCAN+rVV10 in our DFT code (PAW, 480 eV, dipole correction) relaxed up to 6 Å on each side of the interface, and the same atoms of each slab alone, for up to three pairs of endings. The values are those of the pair with the highest work of separation less the cost of its two cuts, which is the potential's less what the bare slabs gain in DFT.", "check_against_measurements": {"summary": "The works were compared with published values for 30 pairs. The 6 pairs of solid elements, whose values rest on estimated surface energies, were 0.27 J/m² off (root mean square), but the 24 of a metal on a carbide, nitride or boride, mostly measured as liquid drops and then raised by 28% (the median by which the solid metals' calculated surface energies exceed their liquids' measured surface tensions), were 1.3 J/m² too high on average, and their differences hardly beat predicting none (1.15 against 1.26 J/m²). The work functions of 41 faces, nearly all of elements, were 0.31 eV off, and 0.11 eV too low on average. Works between other compounds, and the distance, are unchecked. About a fifth of the library was added after this comparison: most of its magnets, ordered alloys and semimetals, every crystal of over 24 atoms, and those with Pr, Nd or a noble gas.", "properties": {"work of separation": {"bar": "missed, with an error in a change of 1.18 J/m², against a bar of 0.45 and 1.44 for predicting no change", "least_change_taken_as_resolved": "1.45 J/m²"}, "contact potential": {"bar": "missed, with an error in a change of 0.41 eV, against a bar of 0.30 and 0.82 for predicting no change", "least_change_taken_as_resolved": "0.45 eV"}}}, "warnings": ["Nothing tests how far the two crystals would react in time, or whether this interface could be grown. Other faces, endings or oxygen contents can give very different values."], "substrate": {"formula": "PaN", "space_group": "Fm-3m", "lattice_lengths_A": [4.935, 4.935, 4.935], "face": "(100)", "cells_in_the_ending": 1, "outer_planes_before_relaxing": "PaN, PaN at 2.5 Å", "on_the_relaxed_bare_face": "each element's outermost atom lies at a depth of 0.0 Å for N and 0.1 Å for Pa", "bare_work_function_eV": 2.71}, "film": {"formula": "Ta3Al2C", "space_group": "P4_132", "lattice_lengths_A": [7.043, 7.043, 7.043], "face": "(100)", "cells_in_the_ending": 1, "outer_planes_before_relaxing": "TaC, TaAl at 0.5 Å, TaAl at 1.3 Å, TaC at 1.8 Å", "on_the_relaxed_bare_face": "each element's outermost atom lies at a depth of 0.0 Å for C, 0.0 Å for Ta and 0.2 Å for Al", "note": "The lattice lengths are the unstrained crystal's, and the bare levels the strained film's.", "bare_work_function_eV": 4.31}, "fit": "1 cell of Ta₃Al₂C(100) on 4 of PaN(100), with [001] along [011], in 48.7 Å² and 82 atoms; the film is strained by −0.9% and −0.9% in the plane and +0.8% along its normal", "values": {"work_of_separation_J_per_m2": 3.11, "shortest_distance_across_A": 2.18, "contact_potential_eV": 1.61}, "standard_errors": {"work_of_separation_J_per_m2": 0.03, "contact_potential_eV": 0.12, "shortest_distance_across_A": 0.13}, "definitions": {"work_of_separation_J_per_m2": "The energy to part the interface into two relaxed slabs, with the film still strained.", "shortest_distance_across_A": "The shortest distance between an atom of the substrate and one of the film.", "contact_potential_eV": "The film's work function less the substrate's, on the bare faces that join.", "standard_errors": "Rough allowances for tied endings, a field in a slab, charge in r²SCAN's bands or a semimetal's gap on the k-mesh. They aren't statistical, and leave out the method's own error."}, "search": ["the learned potential PET-MAD, with D3's dispersion, relaxed 30 placings of 3 pairs of endings, and has a work of separation of 3.16 J/m² for this one", "PaN ends, before relaxing and in one cell of its face, in PaN, PaN at 2.5 Å", "Ta₃Al₂C ends, before relaxing and in one cell of its face, in TaC, TaAl at 0.5 Å, TaAl at 1.3 Å, TaC at 1.8 Å", "Ta₃Al₂C is chiral, and the search may have laid it in either hand"], "other_endings": ["in the same DFT with Ta₃Al₂C ending in TaAl, TaAl at 0.9 Å, TaC at 1.4 Å, TaAl at 1.8 Å, which ranks 0.07 J/m² behind: contact potential +1.55 eV and work of separation 3.05 J/m², with a bare work function of 4.25 eV for Ta₃Al₂C and Al–N nearest across (its joined cell's furthest atom, of Al, moved 1.08 Å)", "in the same DFT with Ta₃Al₂C ending in TaAl, TaC at 0.6 Å, TaAl at 1.0 Å, TaAl at 1.8 Å, which ranks 0.09 J/m² behind: contact potential +1.36 eV and work of separation 3.08 J/m², with a bare work function of 4.07 eV for Ta₃Al₂C and Ta–N nearest across (its joined cell's furthest atom, of Ta, moved 0.45 Å)", "another pair of endings ties with the first, in this ranking or in the potential's alone, so its values could have come first"], "bonding": "shortest distance across 2.18 Å (Ta–N, the film's atom first); contacts within 1.17 times their covalent radii and 0.7 Å of both atoms' shortest: Ta–N 2.1 per nm² at 2.18 Å, C–Pa 4.1 per nm² at 2.40–2.58 Å, Al–Pa 2.1 per nm² at 2.89 Å, Ta–Pa 2.1 per nm² at 3.01 Å", "structure": {"cell_A": [[6.98, 0.0, 0.0], [0.0, 6.98, 0.0], [0.0, 0.0, 38.4]], "symbols": "Pa N Pa N Pa N Pa N Pa N Pa N Pa N Pa N Pa N Pa N Pa N Pa N Pa N Pa N Pa N Pa N Pa N Pa N Pa N Pa N Al Ta Ta Al Ta C Al Ta Ta Al Ta C Al Ta Ta Al Ta C Al Ta Ta Al Ta C Al Ta Ta Al Ta C Al Ta Ta Al Ta C Al Ta Ta Al Ta C", "substrate_atoms": 40, "positions_from_the_learned_potential_A": [[6.97, 6.97, 7.34], [1.71, 1.74, 7.26], [1.74, 1.74, 9.72], [6.97, 6.98, 9.63], [0.0, 0.0, 12.17], [1.74, 1.74, 12.17], [1.78, 1.76, 14.62], [6.95, 0.0, 14.65], [0.15, 6.83, 17.06], [1.7, 1.57, 16.79], [6.97, 3.48, 7.34], [1.71, 5.23, 7.26], [1.74, 5.23, 9.72], [6.97, 3.49, 9.63], [-0.0, 3.49, 12.17], [1.74, 5.23, 12.17], [1.78, 5.22, 14.63], [6.98, 3.51, 14.67], [6.86, 3.31, 17.11], [1.89, 5.42, 16.89], [3.48, 6.97, 7.34], [5.2, 1.74, 7.26], [5.23, 1.74, 9.72], [3.48, 6.98, 9.63], [3.49, -0.0, 12.17], [5.23, 1.74, 12.17], [5.19, 1.75, 14.66], [3.53, 6.97, 14.55], [3.56, 0.4, 17.8], [5.15, 1.74, 16.89], [3.48, 3.48, 7.34], [5.2, 5.23, 7.26], [5.23, 5.23, 9.72], [3.48, 3.49, 9.63], [3.49, 3.49, 12.17], [5.23, 5.23, 12.17], [5.22, 5.23, 14.71], [3.48, 3.53, 14.72], [3.41, 3.71, 17.39], [5.24, 5.3, 17.08], [0.6, 4.45, 31.14], [6.4, 6.88, 30.87], [2.87, 6.37, 30.33], [4.44, 1.89, 30.34], [5.17, 4.64, 29.68], [1.18, 0.58, 29.92], [2.53, 3.66, 29.53], [0.04, 2.29, 29.26], [0.62, 5.8, 28.56], [5.01, 0.18, 28.47], [2.35, 1.1, 28.08], [6.41, 4.05, 28.05], [3.27, 5.39, 27.67], [4.65, 2.85, 27.48], [1.16, 3.48, 26.84], [6.77, 0.93, 26.68], [5.84, 5.23, 26.27], [2.9, 2.29, 26.28], [1.55, 6.16, 25.88], [4.09, 0.55, 25.72], [3.47, 4.04, 25.07], [6.01, 2.68, 24.9], [1.72, 1.75, 24.5], [4.65, 5.78, 24.51], [0.79, 4.42, 24.11], [6.41, 6.97, 23.96], [2.9, 6.34, 23.31], [4.28, 1.92, 23.13], [5.21, 4.6, 22.74], [1.15, 0.55, 22.75], [2.55, 3.7, 22.32], [6.94, 2.31, 22.21], [0.59, 5.81, 21.51], [4.97, 0.14, 21.37], [2.38, 1.14, 21.06], [6.42, 4.07, 20.96], [3.11, 5.42, 20.41], [4.68, 2.86, 20.39], [1.15, 3.33, 19.8], [6.75, 0.92, 19.76], [5.63, 5.22, 19.3], [2.99, 2.19, 19.24]], "relaxed_positions_A": [[6.97, 6.97, 7.34], [1.71, 1.74, 7.26], [1.74, 1.74, 9.72], [6.97, 6.98, 9.63], [0.0, 0.0, 12.17], [1.74, 1.74, 12.17], [1.76, 1.74, 14.58], [6.97, -0.01, 14.66], [0.05, 6.89, 17.04], [1.7, 1.6, 16.79], [6.97, 3.48, 7.34], [1.71, 5.23, 7.26], [1.74, 5.23, 9.72], [6.97, 3.49, 9.63], [0.0, 3.49, 12.17], [1.74, 5.23, 12.17], [1.78, 5.24, 14.62], [7.0, 3.49, 14.61], [6.87, 3.4, 17.06], [1.85, 5.39, 16.93], [3.48, 6.97, 7.34], [5.2, 1.74, 7.26], [5.23, 1.74, 9.72], [3.48, 6.98, 9.63], [3.49, 0.0, 12.17], [5.23, 1.74, 12.17], [5.2, 1.74, 14.61], [3.5, 6.98, 14.78], [3.49, 0.15, 17.51], [5.13, 1.65, 16.89], [3.48, 3.48, 7.34], [5.2, 5.23, 7.26], [5.23, 5.23, 9.72], [3.48, 3.49, 9.63], [3.49, 3.49, 12.17], [5.23, 5.23, 12.17], [5.22, 5.22, 14.67], [3.48, 3.5, 14.76], [3.39, 3.53, 17.37], [5.18, 5.3, 17.21], [0.63, 4.27, 31.17], [6.43, 6.7, 30.89], [2.9, 6.19, 30.35], [4.47, 1.71, 30.37], [5.19, 4.45, 29.7], [1.21, 0.39, 29.94], [2.55, 3.47, 29.55], [0.06, 2.11, 29.29], [0.64, 5.62, 28.59], [5.04, -0.01, 28.5], [2.38, 0.91, 28.1], [6.43, 3.86, 28.07], [3.3, 5.2, 27.7], [4.67, 2.67, 27.5], [1.18, 3.29, 26.87], [6.8, 0.75, 26.71], [5.87, 5.04, 26.29], [2.93, 2.1, 26.31], [1.58, 5.98, 25.9], [4.12, 0.36, 25.74], [3.49, 3.85, 25.1], [6.04, 2.49, 24.93], [1.76, 1.56, 24.53], [4.68, 5.59, 24.53], [0.82, 4.24, 24.12], [6.43, 6.79, 23.98], [2.94, 6.17, 23.33], [4.3, 1.74, 23.15], [5.24, 4.43, 22.72], [1.19, 0.39, 22.76], [2.57, 3.52, 22.32], [6.98, 2.14, 22.22], [0.62, 5.64, 21.52], [4.99, -0.05, 21.43], [2.4, 0.94, 21.02], [6.44, 3.89, 20.96], [3.13, 5.24, 20.38], [4.68, 2.66, 20.35], [1.14, 3.16, 19.79], [6.79, 0.74, 19.81], [5.64, 5.08, 19.32], [2.99, 2.03, 19.21]], "largest_force_eV_per_A": 0.079}, "run_times": ["structure search with the learned potential PET-MAD and D3 (82 atoms): 193 s on 16 vCPUs (AMD EPYC).", "r²SCAN+rVV10 relaxation of a slab in our DFT code, 4 runs (40 to 82 atoms): 419 to 1,268 s each on 16 vCPUs (AMD EPYC, Intel Xeon).", "r²SCAN+rVV10 single point of a slab in our DFT code, 4 runs (40 to 82 atoms): 296 to 2,201 s each on 16 vCPUs (AMD EPYC).", "r²SCAN+rVV10 relaxation of a slab in our DFT code, 3 runs (42 atoms): 55 to 84 s each on 16 vCPUs (AMD EPYC, Intel Xeon).", "r²SCAN+rVV10 single point of a slab in our DFT code, 3 runs (42 atoms): 36 to 46 s each on 16 vCPUs (AMD EPYC)."]}